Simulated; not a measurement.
{"formula": "Y4N2S3", "space_group": "Pnnm", "property": "point defect", "of": {"defect": "O on N's site"}, "method": {"name": "HSE06 supercell at one k-point, with the atoms held where r²SCAN left them after a search in PBEsol, and corrected for its size", "program": "VASP 6.6.1, with our DFT code for the band gap and the permittivities, and pydefect 0.10.1 for the correction"}, "notes": ["Charges from +1 to −1 were calculated, in a supercell of 72 atoms whose images lie 10.1 Å apart. There, at one mean-value k-point, away from Γ, VASP relaxed ten defect structures with PBEsol, and then, with r²SCAN, the best at each charge that the defect held. A relaxation stops, often at its first step in the second functional, once it is predicted to gain under 4 meV more in the first or 8 meV in the second, and that gain is counted. One that runs out of steps may have up to 50 meV left. The size correction (after Kumagai and Oba) uses a static permittivity of 14.9 to 16.5 by axis.", "The remaining notes are on the crystal's structure and ground state.", "The gap in r²SCAN is typically 20 to 30% too narrow, by our tests."], "caution": "Some of these results are doubtful; see the notes after them.", "values": {"stable_charges": null, "transition_levels": null}, "structure": {"cell": {"a": 6.567, "b": 14.654, "c": 3.807}, "sites": [["Y", "4g", 0.213, 0.4366, 0], ["Y", "4g", 0.2849, 0.1552, 0], ["N", "4g", 0.1231, 0.5835, 0], ["S", "2a", 0, 0, 0], ["S", "4g", 0.2974, 0.7972, 0]], "relaxed_in": "r²SCAN", "starting_structure": "a calculated one from the Materials Project"}, "ground_state": {"method": "r²SCAN", "program": "our DFT code", "energy_above_hull_meV_per_atom": 42, "magnetic_order": "none"}, "notes_on_the_results": {"notes": ["VASP then ran HSE06 on three of the defect's structures and on the perfect cell, with the atoms held. Those are the states that were stable in r²SCAN or might become so, and the hybrid hasn't tested any other charge. The valence-band top is the perfect cell's highest level, moved by r²SCAN's step from its k-point to the true top, and the gap of 2.1 eV is HSE06's by our DFT code.", "Its levels in HSE06 aren't settled, since not every run finished soundly.", "Counting from the valence-band top, the study from r²SCAN's energies, in the same gap, has (+1/0) shallow, about 0.051 eV from the conduction-band bottom by a hydrogen-like model.", "These further numbers aren't settled. By HSE06's own states, at +1 and 0, (+1/0) lies 0.12 eV below the conduction-band bottom. The energy of so spread an electron depends on the cell. At its one k-point, the perfect crystal's lowest empty level lies 0.27 eV above the conduction-band bottom, and the electron gains up to 0.09 eV by exchange with itself.", "The remaining notes are on the crystal's structure and ground state.", "The crystal lies 42 meV per atom above another structure of this formula, one from the Materials Project in space group C2/m."], "on_the_method": {"known_error": "Twenty donors' levels were 0.13 eV from measured ones on average, but the eight deeper than 0.1 eV were 0.3 off and the worst 1.2."}}, "run_times": {"this_property": ["Our DFT code, r²SCAN single point (18 atoms, 24 k-points): 20 s on 4 vCPUs (Intel Xeon).", "Our DFT code, HSE06 single point with band energies (18 atoms, 40 k-points, bands at 3 k-points): 3.3 min on 16 vCPUs (Intel Xeon).", "Our DFT code, r²SCAN single point with band energies (18 atoms, 64 k-points, bands at 4 k-points): 29 s on 4 vCPUs (Intel Xeon).", "Our DFT code, r²SCAN DFPT Γ-point phonons, permittivity and Born charges with their ground state (18 atoms, 40 k-points, further k-points of its own for the field's response): 53 s on 16 vCPUs (Intel Xeon).", "pydefect, finite-size charge corrections, 12 runs: 2 to 3 s each on 4 vCPUs, summing to 30 s.", "Its runs, timed or not, include those on the perfect crystal, and the semilocal search for the defect's structures."]}}